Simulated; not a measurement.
{"formula": "FeCo2Pt9", "space_group": "P4/mmm", "property": "orbital make-up of the electronic states", "method": {"name": "r²SCAN, with Löwdin's projections of the states", "program": "our DFT code", "known_error": "In our tests on 61 crystals, our DFT code and VASP agreed within 0.05 eV on a centre and 1 point on a share nine times in ten, but another choice of orbitals often changes a share by 10 to 60% of itself, and typically moves a centre by 0.1 eV, or by 0.3 for an early metal's d and 0.7 for a metal's p."}, "notes": ["Our DFT code projects the states on free atoms' orbitals, made orthogonal by Löwdin's method, and our own script averages over energy, so counts and shares are approximate.", "A shell's centre is the mean energy of the middle 80% of its filled states, over all its element's atoms, and its marks are the means around their 10% and 90% points. Its count includes its share of the bonds, so a formally empty shell has one too.", "Energies are from the Fermi level, and states are counted down to −12 eV. A shell may have gaps between its marks, so its centre is a mean and needn't be a level. Weight in a distant band can pull a mark far out, and the centre too.", "Densities of states are of both spins, and are converged to about 5%, except beside narrow peaks and in dips. Those at the Fermi level are averaged over about 0.1 eV, so beside a steep edge they take in its tail.", "The rest of the states lies in shells that aren't named, such as most elements' outer s, or in no orbital, as between the atoms. Most metals' empty p shells aren't projected on, so their neighbours' counts and shares take in part of that weight.", "These states are calculated without spin–orbit coupling, which would split Pt 5d.", "The remaining notes are on the crystal's structure and ground state.", "r²SCAN puts the magnetic metals Cr, Fe and Co too low in energy beside many of their compounds, so one that has been made can seem unstable, most of all where that element is among its competing phases.", "r²SCAN can give a metal moments that are too large, or that the real one lacks, and can choose the wrong order."], "values": {"filled_shells": {"Fe 3d": {"electrons_per_atom": 6.4, "centre_eV": -4.16, "lower_mark_eV": -6.2, "upper_mark_eV": -1.4}, "Co 3d": {"electrons_per_atom": 7.5, "centre_eV": -2.8, "lower_mark_eV": -5.2, "upper_mark_eV": -0.7}, "Pt 5d": {"electrons_per_atom": 9.0, "centre_eV": -3.65, "lower_mark_eV": -6.2, "upper_mark_eV": -1.1}}, "states_at_the_fermi_level_per_eV_per_atom": 0.72, "mean_states_per_eV_per_atom_in_ranges_from_the_fermi_level": {"−1.5 to 0 eV": 1.02, "−0.3 to 0 eV": 0.77, "0 to 0.3 eV": 0.72, "0 to 1.5 eV": 0.8}, "shares_at_the_fermi_level_percent": {"Pt 5d": 72, "Co 3d": 12, "Fe 3d": 6, "the rest": 11}, "states_at_the_fermi_level_per_eV_per_atom_of_its_element": {"Fe 3d": 0.53, "Co 3d": 0.5, "Pt 5d": 0.69}}, "structure": {"cell": {"a": 3.877, "c": 11.628}, "sites": [["Fe", "1a", 0, 0, 0], ["Co", "2g", 0, 0, 0.3349], ["Pt", "1c", 0.5, 0.5, 0], ["Pt", "2e", 0, 0.5, 0.5], ["Pt", "2h", 0.5, 0.5, 0.3333], ["Pt", "4i", 0, 0.5, 0.1663]], "relaxed_in": "r²SCAN", "starting_structure": "a calculated one from the Alexandria database"}, "ground_state": {"method": "r²SCAN", "program": "our DFT code", "energy_above_hull_meV_per_atom": 2, "magnetic_order": "ferromagnetic"}, "notes_on_the_results": {"notes": ["Within 1.5 eV of the Fermi level the density of states, per eV and atom and averaged over about 0.1 eV, is highest (1.70) at the lower end of that range. Within 1.5 eV of the Fermi level it is lowest (0.35) at the upper end of that range."]}, "run_times": {"this_property": ["Our DFT code, r²SCAN single point with density of states (12 atoms, 243 k-points, 1,734-point k-mesh for the density of states, spin-polarised): 60 s on 16 vCPUs (Intel Xeon)."]}}